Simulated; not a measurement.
{"formula": "Y3Rh3Ga8", "space_group": "Immm", "property": "surface energy and work function", "of": {"face": "(0 0 1)", "termination": "YGa2, with 2 Ga at 0.60 Å beneath it as cut"}, "method": {"name": "r²SCAN on a slab", "program": "dft", "known_error": "In our r²SCAN tests, work functions were 0.2 eV too low on average and up to 0.7 (37 faces of 16 crystals), and five elements' mean surface energies within 21% of measurement; compounds' are untested."}, "notes": ["The surface stress is rough: in our test on one face of a metal, it went from 0.8 to 1.9 N/m with the mesh and the thickness.", "The cut breaks 19.7 Y–Ga (3.12 Å) and 9.9 Ga–Ga (2.69 Å) bonds per nm², for the two new faces together.", "The slab is bare and stoichiometric. A learned potential (PET-OMat) chose its cut and starting positions, from which r²SCAN relaxed it. A reconstruction may have been missed, and no other thickness was tried."], "structure": {"cell": {"a": 4.171, "b": 9.724, "c": 12.303}, "sites": [["Y", "2a", 0, 0, 0], ["Y", "4i", 0, 0, 0.3285], ["Rh", "2d", 0.5, 0, 0.5], ["Rh", "4h", 0, 0.2236, 0.5], ["Ga", "8l", 0, 0.2832, 0.122], ["Ga", "8l", 0, 0.3688, 0.3297]], "relaxed_in": "r²SCAN", "starting_structure": "a calculated one from the Materials Project", "slab": {"atoms": 28, "thickness_A": 12.3, "surface_cell": {"a": 4.17, "b": 9.72, "gamma": 90.0}}}, "values": {"surface_energy_J_per_m2": 1.23, "work_function_eV": 3.99, "tensile_surface_stress_averaged_over_directions_N_per_m": 1.5, "outer_atoms_move_out_from_slab_middle_A": {"Ga": -0.02, "Y": -0.08}}, "ground_state": {"method": "r²SCAN", "program": "dft", "energy_above_hull_meV_per_atom": 43, "magnetic_order": "none"}, "run_times": {"this_property": ["The learned potential PET-OMat, first guess at the structure, which DFT may not use (14 atoms): 10 s on 4 vCPUs (AMD EPYC).", "The learned potential PET-OMat, screening and relaxations of candidate slabs, 3 runs (at most 112 atoms): from 46 s (1 face) to 6.3 min (14 faces) on 16 vCPUs, summing to 7.9 min.", "r²SCAN relaxation in a fixed cell (28 atoms, 36 k-points, cell with vacuum, 7 steps): 98 s on 4 vCPUs (Intel Xeon 6975P-C).", "r²SCAN single point, 3 runs: from 75 s (28 atoms, 78 k-points, cell with vacuum) to 4.1 min (14 atoms, 819 k-points) on 4 vCPUs, summing to 7.4 min.", "r²SCAN relaxation in a fixed cell, 3 runs (cell with vacuum): from 66 s (70 atoms, 12 k-points, 5 steps) to 3.6 min (56 atoms, 25 k-points, 6 steps) on 16 vCPUs (AMD EPYC), summing to 6.1 min.", "r²SCAN single point, 5 runs: from 64 s (70 atoms, 30 k-points, cell with vacuum) to 2.8 min (56 atoms, 49 k-points, cell with vacuum) on 16 vCPUs (AMD EPYC), summing to 8.4 min.", "Together these used 6.6 vCPU-hours.", "These runs were for 4 cuts of its faces together."]}}